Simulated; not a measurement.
{"formula": "Fe3Al2Si3", "space_group": "P-1", "property": "point defect", "of": {"defect": "P on Si's site", "site": ["Si", "2i", 0.1802, 0.9771, 0.8876]}, "method": {"name": "HSE06 supercell at one k-point, with the atoms held where r²SCAN left them after a search in PBEsol, and corrected for its size", "program": "VASP 6.6.1, with our DFT code for the band gap and the permittivities, and pydefect 0.10.1 for the correction", "known_error": "Twenty donors' levels were 0.13 eV from measured ones on average, but the eight deeper than 0.1 eV were 0.3 off and the worst 1.2."}, "notes": ["Charges from +3 to −1 were calculated, in a supercell of 80 atoms whose images lie 9.9 Å apart. There, at one mean-value k-point, away from Γ, VASP relaxed 15 defect structures with PBEsol, and then, with r²SCAN, the best at each charge that the defect held. A relaxation stops, often at its first step in the second functional, once it is predicted to gain under 4 meV more in the first or 8 meV in the second, and that gain is counted. One that runs out of steps may have up to 50 meV left. The size correction (after Kumagai and Oba) uses a static permittivity of 37 to 49 by axis, from our DFT code's perturbation theory with r²SCAN. That functional gives this crystal a direct gap of only 0.43 eV, so the permittivity is a rough one, from a coarse k-mesh that avoids the points of high symmetry. Of three sites it is on the one that is lowest at a charge of +1, by 0.06 and 0.08 eV in PBEsol. Its other charges were started only there, and on another site its levels may differ.", "HSE06 may make the gap of a non-magnetic compound of Fe far too wide, as it does pyrite's by over 1 eV, so levels may lie nearer one edge or both than is given.", "The remaining notes are on the crystal's structure and ground state.", "In an intermetallic compound, boride, carbide or silicide of a transition metal, the gap in r²SCAN can be too wide as well as too narrow."], "caution": "Some of these results are doubtful; see the notes after them.", "values": {"host_band_gap_eV": 1.0, "stable_charges": null, "transition_levels": null}, "structure": {"cell": {"a": 4.561, "b": 6.27, "c": 7.392, "alpha": 101.84, "beta": 106.79, "gamma": 100.59}, "sites": [["Fe", "2i", 0.0392, 0.2913, 0.4143], ["Fe", "2i", 0.1345, 0.3181, 0.0569], ["Fe", "2i", 0.3645, 0.028, 0.2328], ["Al", "2i", 0.0505, 0.6443, 0.272], ["Al", "2i", 0.4135, 0.6749, 0.0511], ["Si", "2i", 0.1802, 0.9771, 0.8876], ["Si", "2i", 0.2752, 0.0411, 0.5322], ["Si", "2i", 0.4582, 0.587, 0.6521]], "relaxed_in": "r²SCAN", "starting_structure": "a measured one from the Crystallography Open Database"}, "ground_state": {"method": "r²SCAN", "program": "our DFT code", "energy_above_hull_meV_per_atom": 0, "magnetic_order": "none"}, "notes_on_the_results": {"notes": ["VASP then ran HSE06 on two of the defect's structures and on the perfect cell, with the atoms held. Those are the states that were stable in r²SCAN or might become so, and the hybrid hasn't tested any other charge. The valence-band top is the perfect cell's highest level, moved by r²SCAN's step from its k-point to the true top, and the gap of 1.0 eV is HSE06's by our DFT code.", "In a hybrid, at least one of this crystal's defects came out stable throughout the gap with its spin spread over many atoms. So the host's own atoms probably take moments in any cell that has spin, which then lies far too low beside those that were run without it. No charge or level here is settled.", "The defect seems to be neutral at every Fermi level, with no level found in the gap. No positive state was found to be stable in the gap. No negative state was found to be stable in the gap.", "Counting from the valence-band top, the study from r²SCAN's energies, in the same gap, has (+1/0) at 0.48 eV.", "At a charge of 0, with one unpaired electron, it has 6 Fe at 2.26 to 2.50 Å, 2 Al at 2.45 to 2.67 Å and 1 Si at 2.66 Å, where Si had 6 Fe at 2.31 to 2.49 Å, 2 Al at 2.45 to 2.67 Å and 1 Si at 2.66 Å.", "In our runs such a defect very seldom keeps an odd electron at every Fermi level, so another stable charge and its level may well have been missed. Only the nearest neighbours are listed, so longer bonds may be left out."]}, "run_times": {"this_property": ["Our DFT code, r²SCAN single point (16 atoms, 60 k-points): 6 s on 4 vCPUs (AMD EPYC).", "Our DFT code, HSE06 single point with band energies (16 atoms, 96 k-points, bands at 4 k-points): 4.7 min on 16 vCPUs (Intel Xeon).", "Our DFT code, r²SCAN single point with band energies (16 atoms, 112 k-points, bands at 4 k-points): 5 s on 16 vCPUs (AMD EPYC).", "Our DFT code, r²SCAN DFPT permittivity and Born charges with their ground state (16 atoms, 45 k-points): 81 s on 16 vCPUs (AMD EPYC).", "Our DFT code, r²SCAN DFPT Γ-point phonons with their ground state (16 atoms, 45 k-points): 42 s on 16 vCPUs (Intel Xeon).", "pydefect, finite-size charge corrections, 15 runs: 1 to 2 s each on 4 vCPUs, summing to 29 s.", "Its runs, timed or not, include those on the perfect crystal, and the semilocal search for the defect's structures."]}}